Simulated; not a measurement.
{"formula": "SrAu2SnSe4", "space_group": "I222", "property": "infrared spectrum", "method": {"name": "r²SCAN+rVV10, from the harmonic vibrations at Γ and the Born charges, with the response to a field in r²SCAN", "program": "dft", "known_error": "In our tests of r²SCAN on 200 measured infrared and Raman lines of 41 crystals, half of the frequencies were within 1.6% and nine in ten within 7%, soft ones worst, but no intensity was compared with a measurement."}, "notes": ["By symmetry, the optical modes are 4A, seen in Raman spectra alone; and 6B1 + 5B2 + 6B3, seen in both Raman and infrared spectra.", "Only a few kinds of bond are examined in naming a mode's motion, so it may also stretch others.", "The lines are at their harmonic, transverse frequencies. Stability away from Γ wasn't calculated. Intensities are areas, averaged over directions and for a mole of the formula as it's written. A relative one has the largest as 100, and is null where symmetry forbids the line. Brackets give the direction of the field that is absorbed. Only the main shares of the kinetic energy are given.", "The values leave out spin–orbit coupling."], "caution": "Some of these results are doubtful; see the notes after them.", "values": {"infrared_active_lines": 17, "strongest_line_cm-1": 214, "its_intensity_km_per_mol": 244, "total_intensity_km_per_mol": 901, "highest_polar_longitudinal_frequency_cm-1": 242, "lines": [{"frequency_cm-1": 28, "symmetry": "B1 (∥ c)", "relative_intensity": 15, "raman_active": true, "kinetic_energy": "Sr 63%, Se 23%"}, {"frequency_cm-1": 32, "symmetry": "B3 (∥ a)", "relative_intensity": 7, "raman_active": true, "kinetic_energy": "Sr 61%, Se 29%"}, {"frequency_cm-1": 52, "symmetry": "B3 (∥ a)", "relative_intensity": 0, "raman_active": true, "kinetic_energy": "Au 91%"}, {"frequency_cm-1": 52, "symmetry": "B1 (∥ c)", "relative_intensity": 0, "raman_active": true, "kinetic_energy": "Sn 41%, Se 35%, Au 20%"}, {"frequency_cm-1": 57, "symmetry": "B2 (∥ b)", "relative_intensity": 2, "raman_active": true, "kinetic_energy": "Au 56%, Se 19%"}, {"frequency_cm-1": 63, "symmetry": "B1 (∥ c)", "relative_intensity": 0, "raman_active": true, "kinetic_energy": "Au 85%"}, {"frequency_cm-1": 68, "symmetry": "A", "relative_intensity": null, "raman_active": true, "kinetic_energy": "Au 98%"}, {"frequency_cm-1": 89, "symmetry": "B3 (∥ a)", "relative_intensity": 0, "raman_active": true, "kinetic_energy": "Sn 44%, Se 37%, Au 18%"}, {"frequency_cm-1": 97, "symmetry": "B2 (∥ b)", "relative_intensity": 0, "raman_active": true, "kinetic_energy": "Se 45%, Sn 29%, Sr 25%"}, {"frequency_cm-1": 103, "symmetry": "B3 (∥ a)", "relative_intensity": 27, "raman_active": true, "kinetic_energy": "Se 72%, Sr 26%"}, {"frequency_cm-1": 108, "symmetry": "B1 (∥ c)", "relative_intensity": 28, "raman_active": true, "kinetic_energy": "Se 75%, Sr 24%"}, {"frequency_cm-1": 110, "symmetry": "A", "relative_intensity": null, "raman_active": true, "kinetic_energy": "Se 98%"}, {"frequency_cm-1": 138, "symmetry": "B2 (∥ b)", "relative_intensity": 87, "raman_active": true, "kinetic_energy": "Sr 51%, Se 47%"}, {"frequency_cm-1": 181, "symmetry": "A", "relative_intensity": null, "raman_active": true, "kinetic_energy": "Se 100%"}, {"frequency_cm-1": 184, "symmetry": "A", "relative_intensity": null, "raman_active": true, "kinetic_energy": "Se 100%"}, {"frequency_cm-1": 192, "symmetry": "B2 (∥ b)", "relative_intensity": 3, "raman_active": true, "kinetic_energy": "Se 99%", "motion": "stretches Au–Se"}, {"frequency_cm-1": 214, "symmetry": "B3 (∥ a)", "relative_intensity": 100, "raman_active": true, "kinetic_energy": "Se 58%, Au 23%, Sn 19%", "motion": "stretches Au–Se and Sn–Se"}, {"frequency_cm-1": 223, "symmetry": "B1 (∥ c)", "relative_intensity": 46, "raman_active": true, "kinetic_energy": "Se 55%, Au 24%, Sn 21%", "motion": "stretches Au–Se"}, {"frequency_cm-1": 230, "symmetry": "B1 (∥ c)", "relative_intensity": 6, "raman_active": true, "kinetic_energy": "Se 62%, Sn 24%", "motion": "stretches Sn–Se and Au–Se"}, {"frequency_cm-1": 230, "symmetry": "B3 (∥ a)", "relative_intensity": 17, "raman_active": true, "kinetic_energy": "Se 63%, Sn 21%, Au 16%", "motion": "stretches Sn–Se and Au–Se"}, {"frequency_cm-1": 235, "symmetry": "B2 (∥ b)", "relative_intensity": 31, "raman_active": true, "kinetic_energy": "Se 55%, Sn 44%", "motion": "stretches Sn–Se"}]}, "structure": {"cell": {"a": 6.806, "b": 7.849, "c": 8.288}, "sites": [["Sr", "2a", 0, 0, 0], ["Au", "4h", 0.5, 0.3105, 0], ["Sn", "2d", 0, 0.5, 0], ["Se", "8k", 0.2136, 0.3077, 0.1776]], "relaxed_in": "r²SCAN+rVV10", "starting_structure": "a calculated one, made by putting other elements into a structure from the Materials Project or the Crystallography Open Database and relaxing it with the learned potential PET-OMat"}, "ground_state": {"method": "r²SCAN+rVV10", "program": "dft", "energy_above_hull_meV_per_atom": 54, "magnetic_order": "none"}, "notes_on_the_results": {"notes": ["The second strongest line, at 138 cm⁻¹, is 87% as strong as the strongest, so a small error could make them change places.", "The Born charges, as means over directions and each element's atoms, are 2.73 for Sr, 0.43 for Au, 2.89 for Sn and −1.62 for Se. A line's dipole needn't follow from the mean Born charges, since their principal values run from 2.22 to 3.23 for Sr, from −0.04 to 1.09 for Au, from 2.10 to 3.70 for Sn and from −2.11 to −1.26 for Se.", "The remaining notes are on the crystal's structure and ground state.", "At its size, the gap in r²SCAN+rVV10 is typically 20 to 40% too narrow, by our tests, and can be under half the real one."]}, "run_times": {"this_property": ["r²SCAN+rVV10 finite-difference Γ-point phonons with their ground state, 2 runs (8 atoms): 74 s (108 k-points) and 3.5 min (384 k-points) on 16 vCPUs (AMD EPYC).", "r²SCAN DFPT permittivity and Born charges with their ground state (8 atoms, 108 k-points, further k-points of its own for the field's response): 51 s on 16 vCPUs (AMD EPYC).", "Together these used 89 vCPU-minutes."]}}